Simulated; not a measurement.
{"formula": "CaWO4", "space_group": "I4_1/a", "property": "the electronic and static permittivities, Born charges and optical vibrations at Γ", "method": {"name": "the dielectric response, starting from the crystal as relaxed in HSEsol", "program": "our DFT code", "run_in": "HSEsol", "as_run": ["Our DFT code calculated the response to a field and the vibrations at Γ by perturbation theory in HSEsol, for the relaxed crystal. The force constants come from a coarser k-mesh than usual, and are corrected by the change that r²SCAN shows between the two."], "by_quantity": ["birefringence: HSEsol, of the electrons alone, at long wavelengths; in size", "refractive index: HSEsol, of the electrons alone, at long wavelengths"], "in_general": "Perturbation theory gives the electronic permittivity and, except in most magnets, the Born charges. Where it can't take the ground state's functional, another stands in. Harmonic vibrations give the ions' part. Against measurements, r²SCAN's electronic permittivity was typically 5% off (HSE06's 2%), at worst 31% high or 66% low, and the top frequency 3%. Across 120 crystals, r²SCAN's static permittivity was typically 4% off below 20, and 21% above. Our DFT code gives the electrons' response and force constants. A repeat uses VASP. Our own scripts take slopes where runs give only forces or Berry phases, impose symmetry and sum rules, find the modes, and apply Gonze and Lee's formulas."}, "notes": ["Our DFT code calculated the response to a field and the vibrations at Γ by perturbation theory in HSEsol, for the relaxed crystal. The force constants come from a coarser k-mesh than usual, and are corrected by the change that r²SCAN shows between the two."], "values": {"electronic_permittivity": 3.51, "static_permittivity": 10.5, "refractive_index": 1.874, "birefringence": 0.013, "lowest_optical_vibration_at_Γ_in_cm⁻¹": 80, "highest_vibration_at_Γ_without_the_longitudinal_shift_in_cm⁻¹": 957, "highest_vibration_at_Γ_with_the_longitudinal_shift_in_cm⁻¹": 957}, "structure": {"origin_choice": 2, "cell": {"a": 5.204, "c": 11.204}, "sites": [["Ca", "4a", 0, 0.25, 0.125], ["W", "4b", 0, 0.25, 0.625], ["O", "16f", 0.1552, 0.01, 0.7115]], "relaxed_in": "HSEsol", "starting_structure": "a measured one from the Crystallography Open Database"}, "notes_on_the_results": {"notes": ["Electronic permittivity ε∞, with the ions held: 3.50 in the plane of a and b and 3.55 along c, with a mean of 3.51. Well below the gap and above the vibrations, the mean gives a refractive index of 1.874, and the birefringence is 0.013, with the higher index for a field along c.", "Born charges in e, as means over directions: Ca +2.79, W +4.82, O −1.90 (principal values −3.30, −1.27 and −1.14).", "Static permittivity, with the ions free and the cell held: 11.1 in the plane of a and b and 9.45 along c, with a mean of 10.5. Of the 7.03 that the ions add to the mean, 2.76 comes from the vibration at 204 cm⁻¹ (kinetic energy 83% Ca and 11% W), 1.51 from that at 239 cm⁻¹ (72% O and 27% Ca) and 0.91 from that at 141 cm⁻¹ (94% O). The polar vibrations' mean frequency, weighted by what each adds and taken over inverse squares, is 217 cm⁻¹.", "Optical vibrations at Γ, without the longitudinal shift, run from 80 to 957 cm⁻¹, and number 33. The lowest one's kinetic energy is 84% W and 15% O, and the highest one's 100% O. With the field that a long polar wave brings, the polar vibrations reach 931 cm⁻¹ at most, so the highest frequency is still the 957 of one that isn't polar."]}, "run_times": {"this_calculation": ["Our DFT code, HSEsol DFPT Γ-point phonons with their ground state (12 atoms, 32 k-points): 4.1 min on 16 vCPUs (Intel Xeon).", "Our DFT code, r²SCAN DFPT Γ-point phonons with their ground state, 2 runs (12 atoms): 81 s (32 k-points) and 2.9 min (75 k-points) on 16 vCPUs (Intel Xeon).", "Our DFT code, HSEsol single point (12 atoms, 16 k-points): 45 s on 16 vCPUs (Intel Xeon).", "Our DFT code, HSEsol DFPT permittivity and Born charges with their ground state (12 atoms, 16 k-points): 2.2 min on 16 vCPUs (Intel Xeon).", "Together these used 3.0 vCPU-hours."]}}